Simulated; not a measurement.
{"material": "amorphous SiO₂/largely crystalline HfO₂ with an oxide layer of 50% Mo and 50% P", "family": "dipole layers between amorphous silica and largely crystalline hafnia", "design": {"dopant": "Mo", "codopant": "P", "share": 50}, "added_cations_1e14_per_cm2": {"Mo": 3.63, "P": 3.63}, "method": "Learned potentials made this structure. NEP89 quenched the two films, and PET-MAD relaxed them, and then, with every mass set to 25 u, melted the middle of the stack at 5000 K, held it at 3200 K for 4.5 ps, cooled it to 1400 K in 9 ps and then to 100 K, and relaxed it. r²SCAN at 500 eV (PAW, Γ point, dipole correction) then relaxed it for up to 12 steps, towards 0.12 eV/Å. Atoms tagged 0 stayed where the potentials put them, and those tagged 2 moved as one body. The undoped stacks' and crystalline oxides' values were calculated beforehand in the DFT code, with the same PAW files. A threshold shift is the vacuum step of a blank, which is the same stack with a layer of HfO₂, less this stack's. In trials with P alone, no chain of bonds joined the silica to the hafnia in 3 of 16 cells. The shift of such a cell is that of two separate faces with the oxide between them, and not of a bonded gate stack.", "check_against_measurements": "This method missed its check: for six elements, differences between mean shifts were 0.32 V off, where 0.25 was allowed and predicting no change gives 0.44. That supports a large change's direction, and not its size. The other quantities are unchecked. No measured shift was compared for Mo. No measured shift was compared for P.", "limits": "There is no silicon channel, gate metal or fixed charge, and the layer was put at the interface by hand. The potentials have no explicit long-range electrostatics. PET-MAD's energies favour large dipoles more than r²SCAN's do, so it probably exaggerates differences between layers. The slab's free faces can set its gap. The melt's height is fixed by an assumed volume for each oxide, which the added thickness mostly repeats.", "note": "This is one small glass. Its step scatters from glass to glass by 0.6 to 1.2 V, depending on the layer, so only the mean of many is a prediction. A state's shares are as the DFT code divides it among the atoms, and another division would give other shares.", "zero_of_the_shifts": "The blank only adds HfO₂ to HfO₂, which should shift nothing, yet its vacuum step lies 0.26 ± 0.05 V from that of the stack with no layer, for an unknown cause. So the zero of these shifts is unsure by about that much, and those from the blank were mostly more negative than the measured ones.", "threshold_shift_of_all_cells_V": {"mean": -0.335, "standard_error": 0.084, "cells": 124, "mean_from_the_stack_with_no_layer": -0.061}, "r2SCAN": {"vacuum_step_hafnia_less_silica_eV": -2.25, "slab_gap_eV": 1.621, "highest_filled_state_shares": {"Si": 0.01, "O": 0.94, "Hf": 0.01, "P": 0.05, "Mo": 0.0}, "lowest_empty_state_shares": {"Si": 0.0, "O": 0.36, "Hf": 0.02, "P": 0.0, "Mo": 0.62}, "threshold_shift_V": 0.455, "largest_force_left_eV_per_angstrom": 1.319, "dopants": {"Mo": {"effective_coordination_number": 3.6, "oxygen_bond_angstrom": 1.776, "share_of_its_oxygens_on_Si": 0.0, "share_of_its_oxygens_on_Hf": 0.44}, "P": {"effective_coordination_number": 3.96, "oxygen_bond_angstrom": 1.537, "share_of_its_oxygens_on_Si": 0.12, "share_of_its_oxygens_on_Hf": 0.69}}, "Si_O_Si_bridges": 47, "oxygens_on_one_Si": 2, "O_O_bonds": 0}, "structure_from_the_learned_potentials": {"cell_angstrom": [10.5, 10.5, 30.0], "elements": "Si O O Si O O Si O O O O O O O O O O O Si Si O Si O O O O Si Si O O Si O O Si Si O Si O Si Si O O O O Si Si O O O O O O O Si Si O O O Si Si Si O O Si O O O Si O O O Si O O O O Hf O O O O Hf O O O O Hf O O O O O O Hf O Hf O O Hf O O O O Hf Hf Hf Hf Hf O Hf Hf Hf Hf O Hf Hf Hf O Hf O O O O Hf O Hf O O O O O O O O O O Hf O O Hf O Hf O O O O P P O O O O P O O O O O Mo O P O O O O O Mo Mo O O Mo O O O", "tags": "001001101000110110010000100110111011001001111000011011011100100101110101111211211112112222121222212212221121211121221122111221112212122211222112111111111111111111111111111111", "positions_angstrom": [[9.808, 4.388, 5.797], [6.827, 3.411, 7.591], [9.292, 7.011, 11.874], [0.954, 9.727, 6.244], [6.502, 7.398, 5.248], [4.845, 6.732, 9.705], [2.989, 4.503, 8.947], [2.878, 5.903, 8.153], [8.572, 7.732, 9.529], [0.759, 0.532, 5.258], [5.803, 4.938, 5.8], [9.678, 7.114, 7.252], [5.339, 5.614, 12.007], [4.379, 1.073, 11.344], [9.866, 4.404, 7.412], [2.966, 8.313, 8.979], [9.66, 1.268, 11.806], [4.779, 7.23, 7.085], [6.358, 0.833, 6.232], [8.63, 0.371, 10.954], [8.28, 4.0, 5.403], [10.03, 7.358, 5.689], [0.396, 3.266, 5.304], [7.738, 0.859, 7.131], [6.355, 4.512, 9.871], [0.888, 8.255, 5.563], [6.811, 3.658, 5.994], [9.59, 8.089, 10.743], [2.56, 9.76, 11.086], [4.859, 0.7, 6.948], [10.455, 4.148, 8.964], [2.99, 7.204, 11.434], [6.034, 3.009, 11.985], [3.263, 0.778, 7.383], [5.823, 3.407, 8.831], [3.29, 4.762, 10.521], [3.914, 7.117, 8.428], [10.159, 9.804, 7.266], [5.863, 1.648, 11.116], [6.037, 6.415, 6.443], [4.265, 3.652, 8.41], [10.395, 5.063, 12.815], [5.967, 1.966, 9.526], [1.538, 3.87, 8.724], [4.109, 6.08, 11.041], [0.844, 1.93, 6.109], [7.196, 6.24, 7.602], [6.655, 10.052, 5.251], [10.175, 5.834, 5.122], [1.773, 1.676, 10.869], [9.982, 5.345, 10.017], [2.39, 1.992, 6.672], [0.66, 8.127, 10.325], [3.015, 0.713, 10.568], [7.415, 8.677, 5.645], [9.033, 9.408, 11.425], [10.146, 2.955, 10.066], [3.247, 0.83, 8.978], [9.21, 0.554, 7.778], [8.287, 7.394, 8.02], [0.359, 2.23, 11.36], [6.299, 2.237, 5.388], [8.869, 8.301, 5.001], [2.269, 8.313, 10.469], [10.222, 1.77, 7.309], [7.979, 4.769, 11.864], [7.097, 0.642, 11.39], [6.43, 4.502, 11.492], [7.6, 8.695, 7.288], [8.948, 0.478, 9.359], [2.43, 9.941, 6.912], [9.414, 5.451, 11.587], [2.301, 5.523, 17.385], [9.617, 2.63, 16.734], [7.831, 6.388, 18.572], [6.152, 9.064, 24.988], [9.693, 7.845, 18.24], [0.85, 0.525, 19.66], [2.654, 9.067, 24.99], [3.071, 2.738, 20.957], [9.1, 9.851, 18.196], [0.935, 4.029, 17.023], [9.684, 10.15, 21.409], [4.399, 6.662, 22.985], [5.686, 9.245, 16.32], [6.047, 2.746, 20.984], [4.397, 2.664, 24.561], [9.65, 6.626, 24.946], [0.901, 9.386, 23.176], [2.651, 3.812, 24.999], [8.113, 3.912, 18.886], [6.148, 1.371, 24.932], [9.925, 2.828, 21.419], [2.651, 0.001, 23.456], [0.893, 1.416, 22.976], [6.153, 0.002, 23.459], [4.397, 1.411, 22.976], [7.455, 2.717, 14.558], [9.652, 0.006, 23.462], [9.652, 9.069, 24.994], [3.246, 7.181, 19.046], [4.402, 9.384, 23.17], [7.901, 1.415, 22.98], [4.402, 7.918, 24.566], [4.789, 8.67, 18.318], [8.119, 3.218, 20.874], [0.898, 2.664, 24.566], [10.148, 1.222, 18.212], [6.146, 3.813, 24.989], [1.168, 2.111, 20.875], [7.493, 6.658, 20.747], [3.96, 7.119, 21.028], [7.904, 7.918, 24.567], [4.527, 2.265, 18.959], [6.149, 5.252, 23.465], [2.649, 5.253, 23.472], [1.05, 9.36, 20.889], [0.611, 8.073, 19.488], [0.901, 7.92, 24.571], [9.649, 1.373, 24.937], [2.046, 9.632, 15.016], [3.088, 5.347, 21.265], [4.585, 6.82, 17.118], [9.651, 5.256, 23.473], [7.904, 6.664, 22.984], [7.944, 10.177, 20.278], [8.772, 5.201, 21.034], [5.935, 5.42, 21.316], [7.902, 4.138, 23.179], [7.905, 9.387, 23.174], [2.468, 2.792, 16.936], [2.651, 6.625, 24.942], [8.516, 1.475, 19.591], [2.647, 1.371, 24.927], [0.9, 4.139, 23.184], [6.154, 6.622, 24.937], [4.529, 4.024, 20.527], [6.637, 1.99, 17.186], [4.396, 4.135, 23.174], [7.899, 2.666, 24.566], [9.648, 3.815, 24.998], [4.452, 1.01, 20.707], [6.208, 0.011, 21.276], [0.897, 6.667, 22.988], [2.587, 8.301, 21.537], [4.951, 3.645, 16.226], [3.601, 6.071, 17.988], [1.062, 4.263, 13.5], [4.073, 10.04, 19.466], [4.277, 0.878, 16.221], [4.599, 10.352, 13.732], [8.153, 0.427, 15.882], [8.395, 5.086, 17.98], [0.643, 2.937, 18.848], [0.981, 0.263, 16.973], [0.77, 2.871, 12.818], [5.669, 7.692, 19.998], [3.011, 9.135, 17.113], [7.446, 9.651, 16.816], [6.661, 9.727, 18.544], [1.607, 9.448, 16.508], [8.51, 8.223, 20.095], [7.791, 4.704, 16.6], [2.522, 0.356, 21.407], [0.599, 8.319, 16.751], [9.893, 5.496, 17.747], [4.031, 9.447, 15.024], [7.803, 2.785, 16.188], [2.401, 4.804, 13.291], [4.179, 7.864, 14.503], [4.227, 2.383, 17.095], [4.326, 4.935, 18.746], [8.26, 8.146, 16.497], [0.664, 4.143, 15.019]]}, "structure_after_r2SCAN": {"cell_angstrom": [10.5, 10.5, 30.0], "elements": "Si O O Si O O Si O O O O O O O O O O O Si Si O Si O O O O Si Si O O Si O O Si Si O Si O Si Si O O O O Si Si O O O O O O O Si Si O O O Si Si Si O O Si O O O Si O O O Si O O O O Hf O O O O Hf O O O O Hf O O O O O O Hf O Hf O O Hf O O O O Hf Hf Hf Hf Hf O Hf Hf Hf Hf O Hf Hf Hf O Hf O O O O Hf O Hf O O O O O O O O O O Hf O O Hf O Hf O O O O P P O O O O P O O O O O Mo O P O O O O O Mo Mo O O Mo O O O", "tags": "001001101000110110010000100110111011001001111000011011011100100101110101111211211112112222121222212212221121211121221122111221112212122211222112111111111111111111111111111111", "positions_angstrom": [[9.808, 4.388, 5.797], [6.827, 3.411, 7.591], [9.607, 7.02, 11.906], [0.954, 9.727, 6.244], [6.502, 7.398, 5.248], [4.811, 6.729, 9.723], [2.984, 4.493, 8.929], [2.878, 5.903, 8.153], [8.625, 7.65, 9.555], [0.759, 0.532, 5.258], [5.803, 4.938, 5.8], [9.678, 7.114, 7.252], [5.263, 5.595, 12.001], [4.219, 1.34, 11.378], [9.866, 4.404, 7.412], [2.948, 8.309, 8.936], [9.524, 1.342, 11.766], [4.779, 7.23, 7.085], [6.358, 0.833, 6.232], [8.514, 0.365, 10.949], [8.28, 4.0, 5.403], [10.03, 7.358, 5.689], [0.396, 3.266, 5.304], [7.738, 0.859, 7.131], [6.323, 4.521, 9.85], [0.888, 8.255, 5.563], [6.811, 3.658, 5.994], [9.638, 8.132, 10.748], [2.921, 9.673, 11.109], [4.859, 0.7, 6.948], [10.452, 4.106, 8.921], [2.882, 7.136, 11.381], [6.106, 3.042, 11.984], [3.263, 0.778, 7.383], [5.815, 3.406, 8.818], [3.27, 4.722, 10.51], [3.914, 7.117, 8.428], [10.159, 9.804, 7.266], [5.787, 1.7, 11.119], [6.037, 6.415, 6.443], [4.265, 3.652, 8.41], [10.205, 4.726, 12.777], [5.935, 1.973, 9.53], [1.541, 3.835, 8.733], [4.048, 6.056, 11.03], [0.844, 1.93, 6.109], [7.196, 6.24, 7.602], [6.655, 10.052, 5.251], [10.175, 5.834, 5.122], [1.462, 1.171, 10.647], [10.029, 5.265, 10.028], [2.39, 1.992, 6.672], [0.69, 8.375, 10.322], [2.986, 0.68, 10.544], [7.415, 8.677, 5.645], [8.924, 9.396, 11.418], [10.053, 2.837, 9.859], [3.301, 0.847, 8.977], [9.21, 0.554, 7.778], [8.287, 7.394, 8.02], [0.272, 2.099, 11.122], [6.299, 2.237, 5.388], [8.869, 8.301, 5.001], [2.31, 8.345, 10.444], [10.222, 1.77, 7.309], [7.896, 5.009, 11.805], [6.964, 0.606, 11.364], [6.397, 4.555, 11.462], [7.6, 8.695, 7.288], [8.897, 0.426, 9.36], [2.43, 9.941, 6.912], [9.415, 5.467, 11.551], [2.3, 4.991, 16.931], [9.635, 1.884, 16.222], [7.628, 5.47, 18.123], [6.275, 8.328, 24.459], [9.899, 7.164, 17.643], [0.907, -0.143, 19.17], [2.777, 8.33, 24.461], [3.227, 2.025, 20.394], [9.249, 9.179, 17.589], [1.058, 3.425, 16.608], [9.777, 9.337, 20.88], [4.522, 5.925, 22.456], [5.796, 8.552, 15.801], [6.124, 2.012, 20.406], [4.52, 1.927, 24.033], [9.773, 5.889, 24.418], [1.024, 8.649, 22.647], [2.773, 3.075, 24.47], [8.226, 3.051, 18.281], [6.271, 0.634, 24.403], [10.07, 2.124, 20.873], [2.774, -0.736, 22.927], [1.016, 0.679, 22.448], [6.276, -0.735, 22.93], [4.519, 0.674, 22.447], [7.705, 1.803, 14.105], [9.775, -0.731, 22.933], [9.775, 8.332, 24.465], [3.408, 6.478, 18.587], [4.524, 8.647, 22.642], [8.024, 0.678, 22.451], [4.525, 7.181, 24.037], [4.994, 7.969, 17.815], [8.24, 2.437, 20.328], [1.021, 1.927, 24.038], [10.223, 0.532, 17.677], [6.268, 3.076, 24.46], [1.312, 1.402, 20.361], [7.601, 5.923, 20.177], [4.067, 6.485, 20.549], [8.026, 7.181, 24.038], [4.678, 1.452, 18.367], [6.272, 4.515, 22.936], [2.772, 4.516, 22.943], [1.152, 8.665, 20.348], [0.826, 7.445, 18.878], [1.024, 7.183, 24.042], [9.772, 0.636, 24.408], [2.241, 9.055, 14.502], [3.221, 4.663, 20.744], [4.677, 6.106, 16.614], [9.774, 4.519, 22.944], [8.027, 5.927, 22.455], [8.04, 9.376, 19.679], [8.835, 4.418, 20.447], [6.048, 4.682, 20.795], [8.024, 3.401, 22.65], [8.028, 8.65, 22.645], [2.826, 2.452, 16.294], [2.774, 5.888, 24.414], [8.642, 0.699, 19.129], [2.77, 0.634, 24.398], [1.023, 3.402, 22.655], [6.277, 5.885, 24.408], [4.635, 3.358, 20.004], [7.133, 0.624, 16.602], [4.519, 3.398, 22.645], [8.022, 1.929, 24.037], [9.771, 3.078, 24.47], [4.6, 0.278, 20.205], [6.347, -0.717, 20.76], [1.02, 5.93, 22.46], [2.673, 7.618, 21.071], [5.784, 2.714, 15.934], [3.674, 5.402, 17.492], [1.038, 4.108, 13.253], [4.224, 9.301, 18.971], [4.366, 0.259, 15.779], [4.865, 9.667, 13.289], [8.487, -0.81, 14.942], [8.417, 4.342, 17.48], [0.837, 2.234, 18.268], [1.177, -0.35, 16.494], [1.094, 2.921, 12.254], [5.809, 7.024, 19.586], [3.168, 8.476, 16.592], [7.635, 8.894, 16.198], [6.815, 8.925, 18.036], [1.782, 8.842, 15.975], [8.707, 7.415, 19.452], [7.975, 4.007, 16.047], [2.642, -0.346, 20.872], [0.747, 7.725, 16.167], [9.918, 4.856, 17.362], [4.217, 8.74, 14.522], [7.796, 2.043, 15.74], [2.232, 4.95, 13.3], [4.267, 7.179, 13.957], [4.44, 1.748, 16.602], [4.314, 4.143, 18.148], [8.3, 7.259, 16.151], [0.691, 3.533, 14.646]]}, "run_times": ["melt and quench of 2 cells with the learned potential PET-MAD, 64 runs (174 atoms): 2,265 to 5,448 s each on 4 vCPUs (AMD EPYC, Intel Xeon).", "r²SCAN relaxation, 127 runs (174 atoms): 117 to 1,138 s each on 16 vCPUs (AMD EPYC, Intel Xeon).", "HSE06 single point, 4 runs (174 atoms): 547 to 857 s each on 16 vCPUs (AMD EPYC)."]}